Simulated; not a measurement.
{"material": "amorphous SiO₂/largely crystalline HfO₂ with an oxide layer of 50% Dy and 50% Ga", "family": "dipole layers between amorphous silica and largely crystalline hafnia", "design": {"dopant": "Ga", "codopant": "Dy", "share": 50}, "added_cations_1e14_per_cm2": {"Dy": 3.63, "Ga": 3.63}, "method": "Learned potentials made this structure. NEP89 quenched the two films, and PET-MAD relaxed them, and then, with every mass set to 25 u, melted the middle of the stack at 5000 K, held it at 3200 K for 4.5 ps, cooled it to 1400 K in 9 ps and then to 100 K, and relaxed it. r²SCAN in our DFT code at 500 eV (PAW, Γ point, dipole correction) then relaxed it for up to 12 steps, towards 0.12 eV/Å. Atoms tagged 0 stayed where the potentials put them, and those tagged 2 moved as one body. The undoped stacks' and crystalline oxides' values were calculated beforehand in our DFT code, with the same PAW files. A threshold shift is the vacuum step of a blank, which is the same stack with a layer of HfO₂, less this stack's. The learned potential is poor for open 4f shells, so it melted Y in place of Dy, and only the DFT relaxation tells the two apart. There Dy is trivalent, with its 4f electrons held in the core, so their levels are left out of the gap.", "check_against_measurements": "This method missed its check: for six elements, differences between mean shifts were 0.32 V off, where 0.25 was allowed and predicting no change gives 0.44. That supports a large change's direction, and not its size. The other quantities are unchecked. Measured with Dy alone, in other stacks: about −0.25 V from a 1 nm cap, of which an unknown share reached the interface (Van Elshocht et al., Journal of Vacuum Science and Technology B 27, 209, 2009). No measured shift was compared for Ga.", "limits": "There is no silicon channel, gate metal or fixed charge, and the layer was put at the interface by hand. The potentials have no explicit long-range electrostatics. PET-MAD's energies favour large dipoles more than r²SCAN's do, so it probably exaggerates differences between layers. The slab's free faces can set its gap. The melt's height is fixed by an assumed volume for each oxide, which the added thickness mostly repeats.", "note": "This is one small glass. Its step scatters from glass to glass by 0.6 to 1.2 V, depending on the layer, so only the mean of many is a prediction. A state's shares are as our DFT code divides it among the atoms, and another division would give other shares.", "caution": "Some of these results are doubtful; see the notes after them.", "zero_of_the_shifts": "The blank only adds HfO₂ to HfO₂, which should shift nothing, yet its vacuum step lies 0.26 ± 0.05 V from that of the stack with no layer, for an unknown cause. So the zero of these shifts is unsure by about that much, and those from the blank were mostly more negative than the measured ones. This layer's mean shift is negative from the blank and positive from the stack with no layer, so the calculation doesn't show which way it moves a threshold.", "threshold_shift_of_all_cells_V": {"mean": -0.204, "standard_error": 0.069, "cells": 127, "mean_from_the_stack_with_no_layer": 0.061}, "r2SCAN": {"vacuum_step_hafnia_less_silica_eV": -2.242, "slab_gap_eV": 3.743, "highest_filled_state_shares": {"O": 0.94, "Si": 0.0, "Hf": 0.04, "Dy": 0.02, "Ga": 0.0}, "lowest_empty_state_shares": {"O": 0.39, "Si": 0.0, "Hf": 0.61, "Dy": 0.0, "Ga": 0.0}, "threshold_shift_V": 1.273, "largest_force_left_eV_per_angstrom": 0.1, "dopants": {"Dy": {"effective_coordination_number": 4.82, "oxygen_bond_angstrom": 2.253, "share_of_its_oxygens_on_Si": 0.53, "share_of_its_oxygens_on_Hf": 0.35}, "Ga": {"effective_coordination_number": 3.89, "oxygen_bond_angstrom": 1.841, "share_of_its_oxygens_on_Si": 0.33, "share_of_its_oxygens_on_Hf": 0.42}}, "Si_O_Si_bridges": 43, "oxygens_on_one_Si": 11, "O_O_bonds": 0}, "structure_from_the_learned_potentials": {"cell_angstrom": [10.5, 10.5, 29.0], "elements": "O O O Si O O Si O O Si Si Si O O Si Si O Si O Si O Si Si Si O O Si O Si O O O Si Si O O Si O O Si O O Si O O O O O O O O O O Si O Si Si O O Si O O O O O O O O Si O O O O Hf Hf O O O O O O O O Hf Hf O O Hf O O O Hf O O O O Hf Hf O O O O Hf O Hf O O O Hf O Hf Hf O O O O O Hf Hf Hf O O O Hf Hf O O Hf O Hf O O O Hf O Hf O O O O Hf O Hf O O O Dy Dy O Ga O O O O Ga O O O Dy Ga Ga O Dy O", "tags": "01101111001111000100001000001101110101111011110100001100111001111000101021211221222121121211111111222211122221221211122112212211122222112112221111111111111111111111", "positions_angstrom": [[9.99, 1.163, 5.394], [7.367, 0.637, 11.214], [4.638, 8.034, 13.662], [6.334, 0.602, 7.184], [10.318, 8.513, 9.379], [9.094, 7.904, 14.988], [9.224, 6.469, 15.718], [1.231, 9.839, 11.229], [8.33, 4.993, 7.886], [7.31, 4.896, 9.15], [0.159, 1.826, 9.345], [4.404, 8.704, 9.862], [9.505, 9.067, 12.022], [10.308, 3.116, 10.208], [10.016, 8.405, 7.774], [2.273, 7.023, 7.004], [2.165, 5.665, 6.106], [7.682, 7.165, 10.828], [5.89, 4.426, 8.47], [10.462, 2.546, 6.183], [2.137, 4.033, 8.175], [7.879, 7.685, 5.96], [4.078, 4.314, 11.663], [8.198, 4.75, 6.27], [9.816, 9.944, 7.274], [5.176, 10.099, 6.632], [4.969, 8.501, 6.854], [7.59, 0.715, 6.165], [9.677, 4.082, 13.685], [6.801, 6.301, 9.772], [8.616, 7.689, 7.398], [8.106, 4.068, 10.318], [9.808, 4.71, 10.668], [10.23, 9.565, 10.648], [2.608, 6.528, 8.529], [10.176, 4.468, 12.235], [9.007, 10.452, 5.948], [5.365, 3.541, 11.136], [3.03, 4.821, 10.551], [6.981, 10.06, 10.103], [3.32, 0.784, 11.624], [3.49, 7.952, 6.409], [4.984, 7.12, 12.347], [6.631, 7.398, 12.141], [9.814, 0.52, 9.938], [5.264, 1.358, 13.241], [8.546, 9.016, 5.197], [9.687, 5.381, 14.61], [6.987, 0.029, 8.549], [0.841, 7.789, 7.053], [8.214, 6.169, 5.427], [1.482, 3.083, 5.822], [3.147, 9.651, 9.532], [3.708, 1.674, 12.9], [6.249, 7.796, 6.116], [5.566, 3.624, 7.071], [2.055, 5.195, 9.319], [9.014, 6.292, 11.001], [1.724, 1.372, 9.566], [2.477, 4.132, 6.59], [10.492, 2.224, 7.766], [5.852, 9.264, 15.871], [3.316, 3.24, 12.666], [5.477, 9.674, 10.615], [4.172, 7.572, 10.998], [5.664, 2.043, 7.384], [4.088, 3.887, 6.443], [4.992, 8.235, 8.442], [2.352, 0.202, 10.472], [6.736, 4.058, 6.023], [0.542, 5.448, 9.829], [9.41, 3.754, 5.84], [3.676, 0.44, 21.789], [9.205, 0.334, 19.62], [2.263, 5.696, 22.274], [7.752, 5.665, 20.112], [5.109, 2.387, 19.915], [8.884, 2.198, 23.754], [8.886, 9.194, 23.755], [0.092, 3.834, 18.102], [1.148, 0.447, 21.989], [6.399, 3.948, 21.989], [0.826, 9.197, 23.801], [6.664, 5.607, 17.912], [10.18, 0.446, 23.381], [2.727, 0.568, 18.284], [2.506, 5.662, 20.131], [2.264, 9.196, 22.274], [7.784, 3.921, 18.236], [8.885, 5.698, 23.756], [0.227, 0.409, 18.142], [9.162, 3.892, 19.678], [7.84, 2.067, 20.035], [8.041, 0.263, 17.996], [10.234, 5.812, 19.71], [5.534, 0.357, 18.536], [6.569, 9.326, 17.726], [6.651, 2.139, 18.234], [8.928, 7.441, 21.797], [3.634, 9.194, 23.747], [8.928, 0.442, 21.798], [0.826, 2.197, 23.802], [3.742, 7.318, 19.635], [2.272, 9.306, 16.291], [1.063, 5.633, 18.271], [6.4, 0.449, 21.989], [3.675, 3.944, 21.791], [1.147, 3.946, 21.986], [4.928, 7.446, 23.376], [2.972, 4.383, 15.207], [7.516, 9.197, 22.282], [2.262, 2.197, 22.274], [5.061, 5.77, 19.483], [6.074, 2.197, 23.802], [5.252, 3.724, 17.79], [7.828, 5.908, 16.335], [10.317, 2.126, 19.908], [4.927, 0.445, 23.375], [10.18, 3.946, 23.38], [1.268, 2.166, 18.431], [2.747, 9.208, 20.071], [1.149, 7.446, 21.988], [6.401, 7.448, 21.991], [3.983, 4.039, 19.671], [4.928, 3.946, 23.375], [6.074, 5.696, 23.803], [10.359, 8.791, 19.357], [1.575, 9.354, 18.301], [0.007, 0.016, 14.745], [7.514, 2.198, 22.281], [3.633, 2.194, 23.745], [3.635, 5.698, 23.746], [0.828, 5.695, 23.801], [10.18, 7.446, 23.38], [2.719, 1.338, 14.195], [8.856, 7.444, 19.729], [3.677, 7.442, 21.79], [2.561, 2.314, 20.103], [4.813, 8.348, 18.266], [8.925, 3.945, 21.798], [7.515, 5.697, 22.283], [6.074, 9.199, 23.802], [3.998, 0.706, 19.76], [10.397, 6.494, 16.899], [0.164, 2.988, 14.387], [4.58, 5.58, 12.583], [7.06, 2.6, 11.89], [8.803, 1.579, 15.247], [7.045, 1.977, 16.345], [1.647, 0.283, 15.417], [2.323, 7.339, 18.127], [7.848, 9.234, 20.203], [7.808, 8.662, 10.171], [8.298, 3.186, 13.657], [9.468, 9.271, 13.839], [4.96, 6.046, 16.651], [8.004, 10.445, 14.086], [2.674, 4.154, 18.039], [6.092, 9.843, 13.567], [1.902, 2.995, 14.91], [4.009, 4.465, 16.633], [1.512, 1.902, 16.376], [4.119, 7.955, 16.006], [7.459, 7.547, 18.243]]}, "structure_after_r2SCAN": {"cell_angstrom": [10.5, 10.5, 29.0], "elements": "O O O Si O O Si O O Si Si Si O O Si Si O Si O Si O Si Si Si O O Si O Si O O O Si Si O O Si O O Si O O Si O O O O O O O O O O Si O Si Si O O Si O O O O O O O O Si O O O O Hf Hf O O O O O O O O Hf Hf O O Hf O O O Hf O O O O Hf Hf O O O O Hf O Hf O O O Hf O Hf Hf O O O O O Hf Hf Hf O O O Hf Hf O O Hf O Hf O O O Hf O Hf O O O O Hf O Hf O O O Dy Dy O Ga O O O O Ga O O O Dy Ga Ga O Dy O", "tags": "01101111001111000100001000001101110101111011110100001100111001111000101021211221222121121211111111222211122221221211122112212211122222112112221111111111111111111111", "positions_angstrom": [[9.99, 1.163, 5.394], [7.402, 0.617, 11.217], [4.725, 8.203, 13.515], [6.334, 0.602, 7.184], [10.376, 8.533, 9.362], [9.3, 8.085, 14.844], [9.48, 6.64, 15.519], [1.338, 9.925, 11.17], [8.33, 4.993, 7.886], [7.31, 4.896, 9.15], [0.188, 1.874, 9.332], [4.413, 8.751, 9.831], [9.595, 9.113, 11.938], [10.297, 3.141, 10.206], [10.016, 8.405, 7.774], [2.273, 7.023, 7.004], [2.165, 5.665, 6.106], [7.708, 7.189, 10.753], [5.89, 4.426, 8.47], [10.462, 2.546, 6.183], [2.137, 4.033, 8.175], [7.879, 7.685, 5.96], [4.158, 4.412, 11.604], [8.198, 4.75, 6.27], [9.816, 9.944, 7.274], [5.176, 10.099, 6.632], [4.969, 8.501, 6.854], [7.59, 0.715, 6.165], [9.925, 4.247, 13.542], [6.797, 6.313, 9.742], [8.616, 7.689, 7.398], [8.133, 4.101, 10.319], [9.847, 4.767, 10.594], [10.336, 9.615, 10.59], [2.608, 6.528, 8.529], [10.417, 4.665, 12.107], [9.007, 10.452, 5.948], [5.463, 3.628, 11.134], [3.044, 4.852, 10.531], [7.016, 10.061, 10.079], [3.493, 0.896, 11.429], [3.49, 7.952, 6.409], [5.023, 7.212, 12.262], [6.672, 7.47, 12.062], [9.87, 0.554, 9.91], [5.46, 1.456, 13.052], [8.546, 9.016, 5.197], [10.069, 5.539, 14.486], [6.987, 0.029, 8.549], [0.841, 7.789, 7.053], [8.214, 6.169, 5.427], [1.482, 3.083, 5.822], [3.208, 9.735, 9.433], [3.905, 1.74, 12.717], [6.249, 7.796, 6.116], [5.566, 3.624, 7.071], [2.062, 5.204, 9.294], [9.034, 6.324, 10.927], [1.763, 1.464, 9.52], [2.477, 4.132, 6.59], [10.492, 2.224, 7.766], [6.144, 9.416, 15.542], [3.415, 3.307, 12.605], [5.522, 9.663, 10.626], [4.148, 7.61, 10.941], [5.664, 2.043, 7.384], [4.088, 3.887, 6.443], [4.992, 8.235, 8.442], [2.434, 0.292, 10.376], [6.736, 4.058, 6.023], [0.527, 5.475, 9.689], [9.41, 3.754, 5.84], [4.09, 0.62, 21.411], [9.555, 0.533, 19.231], [2.678, 5.877, 21.896], [8.131, 5.857, 19.733], [5.472, 2.557, 19.543], [9.298, 2.378, 23.376], [9.3, 9.374, 23.377], [0.431, 4.039, 17.754], [1.562, 0.628, 21.611], [6.814, 4.129, 21.611], [1.241, 9.378, 23.423], [6.97, 5.778, 17.591], [10.594, 0.627, 23.003], [3.09, 0.75, 17.914], [2.87, 5.842, 19.766], [2.679, 9.377, 21.896], [8.109, 4.087, 17.901], [9.299, 5.879, 23.378], [0.592, 0.596, 17.812], [9.521, 4.078, 19.307], [8.211, 2.23, 19.679], [8.429, 0.486, 17.555], [10.626, 5.971, 19.438], [5.929, 0.501, 18.226], [6.94, 9.503, 17.339], [6.955, 2.328, 17.896], [9.342, 7.622, 21.418], [4.048, 9.375, 23.369], [9.342, 0.622, 21.42], [1.24, 2.378, 23.424], [4.119, 7.493, 19.268], [2.514, 9.456, 15.999], [1.412, 5.815, 17.972], [6.814, 0.63, 21.61], [4.089, 4.124, 21.413], [1.561, 4.127, 21.608], [5.342, 7.627, 22.998], [3.144, 4.61, 14.969], [7.93, 9.378, 21.904], [2.677, 2.378, 21.895], [5.424, 5.942, 19.185], [6.488, 2.377, 23.424], [5.563, 3.926, 17.456], [8.059, 6.015, 15.983], [10.68, 2.323, 19.553], [5.341, 0.626, 22.996], [10.594, 4.126, 23.002], [1.631, 2.368, 18.091], [3.133, 9.387, 19.714], [1.564, 7.626, 21.61], [6.815, 7.629, 21.612], [4.343, 4.206, 19.306], [5.342, 4.127, 22.997], [6.489, 5.877, 23.425], [10.734, 8.976, 19.025], [1.919, 9.533, 17.977], [0.217, 0.176, 14.567], [7.929, 2.378, 21.902], [4.047, 2.375, 23.366], [4.049, 5.878, 23.368], [1.242, 5.876, 23.422], [10.594, 7.626, 23.002], [2.954, 1.384, 13.993], [9.245, 7.62, 19.321], [4.091, 7.623, 21.411], [2.946, 2.486, 19.751], [5.204, 8.527, 17.95], [9.339, 4.126, 21.42], [7.929, 5.878, 21.904], [6.488, 9.379, 23.424], [4.36, 0.863, 19.383], [10.56, 6.742, 16.785], [0.409, 3.103, 14.154], [4.634, 5.675, 12.533], [7.183, 2.656, 11.886], [9.066, 1.739, 15.09], [7.197, 2.18, 16.0], [1.866, 0.451, 15.191], [2.699, 7.507, 17.757], [8.233, 9.414, 19.812], [7.852, 8.678, 10.108], [8.521, 3.39, 13.524], [9.646, 9.459, 13.711], [5.238, 6.239, 16.371], [8.2, 10.664, 13.925], [2.997, 4.301, 17.72], [6.348, 9.926, 13.236], [2.184, 3.161, 14.56], [4.308, 4.659, 16.288], [1.797, 2.106, 16.077], [4.377, 8.148, 15.745], [7.821, 7.722, 17.862]]}, "notes_on_the_results": {"known_limit": "Where our DFT code holds a lanthanide's 4f shell in the core, it uses pslibrary's PAW files with an added f projector. That projector was set by agreement with VASP, so a repeat in VASP isn't wholly independent. "}, "run_times": ["melt and quench of 2 cells with the learned potential PET-MAD, 64 runs (164 atoms): 2,379 to 7,115 s each on 4 vCPUs (AMD EPYC, Intel Xeon).", "r²SCAN relaxation in our DFT code, 128 runs (164 atoms): 133 to 1,207 s each on 16 vCPUs (AMD EPYC, Intel Xeon).", "HSE06 single point in our DFT code, 4 runs (164 atoms): 446 to 975 s each on 16 vCPUs (AMD EPYC, Intel Xeon)."]}